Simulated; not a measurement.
{"formula": "MgF2", "space_group": "Pbcn", "property": "point defect", "of": {"defect": "O on F's site"}, "method": {"name": "r²SCAN supercell at one k-point, searched from several starting structures in PBEsol, corrected for its size, and set against HSE06's band edges", "program": "VASP 6.6.1, with our DFT code for the band edges and the permittivity, and pydefect 0.10.1 for the correction", "known_error": "Twenty-four acceptors' levels were 0.26 eV from measured ones on average, and mostly too deep; formation energies were 0.5 eV off for Schottky and Frenkel pairs, nearly all in halides, and a like calculation of neutral oxygen vacancies was 0.8 eV off."}, "notes": ["Charges from +3 to −1 were calculated, in a supercell of 96 atoms whose images lie 10.7 Å apart. There, at one mean-value k-point, away from Γ, VASP relaxed 15 defect structures with PBEsol, and then, with r²SCAN, the best at each charge that the defect held. A relaxation stops, often at its first step in the second functional, once it is predicted to gain under 4 meV more in the first or 8 meV in the second, and that gain is counted. One that runs out of steps may have up to 50 meV left. The size correction (after Kumagai and Oba) uses a static permittivity of 5.3 to 5.5 by axis.", "Only the nearest neighbours are listed, so longer bonds may be left out.", "The remaining notes are on the crystal's structure and ground state.", "The gap of a halide in r²SCAN is typically 25 to 35% too narrow, by our tests."], "caution": "Some of these results are doubtful; see the notes after them.", "structure": {"cell": {"a": 4.582, "b": 5.554, "c": 5.045}, "sites": [["Mg", "4c", 0, 0.1565, 0.25], ["F", "8d", 0.2297, 0.1151, 0.5822]], "relaxed_in": "r²SCAN", "starting_structure": "a calculated one from the Materials Cloud three-dimensional crystals database, as copied in the data set Massive Atomic Diversity"}, "values": {"stable_charges": null, "transition_levels": null, "formation_energy_with_fermi_level_at_valence_band_top_eV": null, "formation_energy_with_fermi_level_in_mid_gap_eV": null}, "ground_state": {"method": "r²SCAN", "program": "our DFT code", "energy_above_hull_meV_per_atom": 7, "magnetic_order": "none"}, "notes_on_the_results": {"notes": ["The band edges are HSE06's, by our DFT code, 9.7 eV apart. Aligned by the mean electrostatic potential, HSE06's valence-band top lies 1.11 eV below r²SCAN's, and its conduction-band bottom 0.31 eV above r²SCAN's, whose gap is 8.25 eV with the supercell's settings. Unless it is said below, a deep level stays put while those edges move, so its depth changes by that edge's shift.", "The defect's levels aren't settled, since at a charge of +2 a run didn't finish or didn't settle.", "The study goes on without counting those runs of the defect, so none of the numbers below is settled. As the Fermi level rises through the gap, the defect's charge goes from +2 to +1, then 0, then −1. (+2/+1) lies 0.40 eV above the valence-band top and 9.26 eV below the conduction-band bottom. (+1/0) lies 1.43 eV above the valence-band top and 8.23 eV below the conduction-band bottom. (0/−1) lies 5.32 eV above the valence-band top and 4.34 eV below the conduction-band bottom. A missing state could only deepen the acceptor level.", "At a charge of −1, it has 3 Mg at 1.89 Å, where F had 3 Mg at 1.96 to 2.02 Å. At a charge of 0, with one unpaired electron and 91% of the atoms' spin on one O, it has 3 Mg at 2.00 to 2.04 Å, where F had 3 Mg at 1.96 to 2.02 Å. At a charge of +1, it has 1 F at 1.50 Å and 2 Mg at 2.09 to 2.21 Å, where F had 3 Mg at 1.96 to 2.02 Å (of which 1 Mg is now 2.21 Å away), and lies 0.4 Å off the site, and one F atom has moved 1.0 Å towards the defect's site. At a charge of +2, with one unpaired electron and 66% of the atoms' spin on one O, it has 1 F at 1.39 Å, where F had 3 Mg at 1.96 to 2.02 Å (of which 3 Mg are now 2.18 to 2.61 Å away), and lies 0.6 Å off the site, and one F atom has moved 0.9 Å towards the defect's site.", "Formation energy, not settled: 1.57 eV with the Fermi level in mid-gap (−0.27 eV at the valence-band top and −2.77 eV at the conduction-band bottom), under the conditions of growth that favour the defect most, with chemical potentials, counted from the elements at 0 K, of −1.10 eV for O and −3.32 eV for F, in equilibrium with O₂ gas at 1000 K and 1 bar and solid MgO from the Materials Project. Where the energy is below zero, the defect would form until it had moved the Fermi level.", "At a charge of −1 the defect can capture a hole from the valence-band top, which frees 5.32 eV. Its luminescence isn't settled, since its levels aren't, so these numbers are only for information. The atoms then move, by 2.3 amu^½ Å in mass-weighted distance, and give 1.88 eV to phonons, so the emission peaks at 3.44 eV. Of that relaxation, 0.66 eV is the correction for the cell's size, mostly for the ions' polarisation beyond it. The motion and its forces are only those within the cell. By the forces that set off that motion, the phonons' mean energy is 60 meV, and so the Huang–Rhys factor is 31. That makes the band 0.79 eV wide at half its height in the cold, and 0.87 eV at 300 K. The two states' parabolas cross 1.6 eV up, which is the classical barrier to capture without light. Any error in HSE06's gap passes into these energies.", "At a charge of +2 at least one starting structure didn't settle, or rearranged the whole cell, and is left out.", "The remaining notes are on the crystal's structure and ground state.", "The crystal lies 7 meV per atom above another structure of this formula, one from the Materials Project in space group P4_2/mnm."]}, "run_times": {"this_property": ["Our DFT code, r²SCAN single point (12 atoms, 72 k-points): 3 s on 4 vCPUs (AMD EPYC 9R05).", "Our DFT code, HSE06 single point with band energies (12 atoms, 54 k-points, bands at 1 k-point): 17 s on 16 vCPUs (AMD EPYC).", "Our DFT code, r²SCAN single point with band energies (12 atoms, 192 k-points, bands at 4 k-points): 9 s on 4 vCPUs (AMD EPYC).", "Our DFT code, r²SCAN DFPT Γ-point phonons, permittivity and Born charges with their ground state (12 atoms, 72 k-points, further k-points of its own for the field's response): 13 s on 16 vCPUs (AMD EPYC).", "pydefect, finite-size charge corrections, 16 runs: 2 to 3 s each on 4 vCPUs (AMD EPYC), summing to 45 s.", "Its runs, timed or not, include those on the perfect crystal, and any on an element, but not those behind its hull of competing phases."]}}